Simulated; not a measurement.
{"material": "amorphous Zr₅₇Si₃₀W₁₃", "family": "amorphous metals", "design": {"base": "Zr", "second": "Si", "second_percent": 30, "third": "W", "third_percent": 13, "fourth": null, "fourth_percent": 0}, "nominal_atomic_percent": {"Si": 30.0, "W": 13.0, "Zr": 57.0}, "method": "One cell of this glass, which learned potentials quenched from the melt and DFT then relaxed. One cell's values scatter about the glass's. So fast a quench leaves more disorder than a real glass has, and the composition may really crystallise or unmix. VASP then calculated the cells in r²SCAN at one k-point, without spin. A cell counts as relaxed if no force is over 0.15 eV/Å. For the moduli, our DFT code relaxed the atoms of this cell further, to a tolerance of 0.01 eV/Å, in r²SCAN at one k-point, at VASP's volume and with spin treated as in VASP. No atom moved by more than 0.09 Å. Our DFT code then relaxed the atoms again under each of six strains, at ±1%. A cell gives no moduli if an atom then moves by over 0.15 Å. One k-point is coarse for a metal, so a finer mesh could move the moduli either way. The moduli are Voigt's averages, an upper bound. Neighbours are counted within the mean of their solid-angle shells, and their means are over the atoms. The mean bond length averages each kind of bond's median. The formation energy is from the elements' crystals and molecules, whose runs had their own cutoff and k-meshes, with no correction.", "check_against_measurements": {"summary": "Against measurements on amorphous metals, this method's mean error, and its root-mean-square error in a change, were: density 3% high and 9% (31 cases); Young's modulus 9% low and 17% (58 cases, and 2 with no value). Over amorphous materials of all sorts, they were 1% high and 2% for 50 bond lengths, and 1% high and 13% for 53 coordination numbers. No formation energy or thermal conductivity was compared. Magnetisations were compared almost only for alloys rich in Fe, Co and Ni. The spins start parallel, so a dilute alloy can keep a moment here and really be no ferromagnet, as Co₄₅Y₅₅ did, with 0.12 T. Moduli for which DFT relaxed the atoms under strain, as here, weren't compared with measurements. In those that were, a learned potential proposed how the atoms shift, which relaxes them less fully, and so gives stiffer values. So this record's method is probably further below measured moduli, on average, than that comparison shows.", "properties": {"density": {"bar": "missed, with an error in a change of 9%, against a bar of 5.5% and 80% for predicting no change", "least_change_taken_as_resolved": "10%"}, "Young's modulus": {"bar": "unchecked", "least_change_taken_as_resolved": "22%"}}}, "atoms_in_the_cell": {"Si": 30, "W": 13, "Zr": 57}, "density_g_per_cm3": 7.257, "youngs_modulus_gpa": 119.086, "mean_coordination": 12.04, "mean_bond_length_angstrom": 3.021, "formation_energy_ev_per_atom": -0.391, "bulk_modulus_gpa": 123.456, "shear_modulus_gpa": 44.46, "failures": [], "structure_from_the_learned_potential": {"cubic_cell_side_angstrom": 12.454, "positions_angstrom": {"Si": [[9.781, 1.955, 7.769], [5.368, 8.352, 7.131], [3.01, 8.924, 1.928], [5.204, 3.189, 8.105], [0.313, 3.928, 6.496], [2.105, 3.408, 10.147], [1.274, 11.933, 9.122], [6.399, 10.4, 3.588], [10.317, 8.245, 2.466], [8.243, 5.418, 5.665], [5.952, 6.593, 2.265], [1.538, 9.189, 5.875], [11.304, 11.326, 4.501], [3.787, 0.588, 0.079], [5.678, 0.837, 6.807], [0.7, 4.929, 1.151], [9.987, 5.309, 10.245], [10.351, 9.077, 12.384], [11.3, 0.972, 10.85], [11.611, 1.682, 6.238], [0.561, 2.474, 1.347], [11.046, 4.866, 4.868], [8.631, 10.54, 8.429], [1.924, 11.01, 0.712], [6.69, 10.004, 12.074], [9.51, 0.315, 3.3], [3.99, 3.771, 2.637], [5.13, 12.177, 8.949], [10.623, 9.509, 9.644], [6.168, 7.006, 9.329]], "W": [[6.062, 12.331, 11.453], [9.537, 2.552, 10.164], [3.644, 7.727, 9.072], [10.096, 7.313, 5.241], [3.09, 7.255, 6.619], [2.758, 3.451, 0.324], [2.005, 7.615, 3.928], [8.113, 2.422, 2.096], [1.942, 5.737, 11.582], [1.658, 1.878, 5.613], [7.59, 1.878, 11.914], [12.007, 8.979, 4.179], [4.013, 5.917, 4.359]], "Zr": [[0.822, 9.176, 8.61], [1.005, 5.727, 8.931], [10.699, 7.191, 8.304], [12.045, 7.455, 10.847], [12.161, 6.408, 3.111], [1.552, 4.124, 3.876], [5.704, 4.441, 0.414], [3.501, 10.307, 7.568], [3.127, 6.205, 1.598], [10.246, 4.541, 7.503], [4.236, 5.164, 10.084], [4.168, 9.144, 4.487], [7.619, 0.676, 8.973], [8.064, 7.77, 7.408], [8.822, 5.899, 2.917], [12.116, 1.277, 3.673], [10.949, 12.038, 8.68], [9.085, 11.39, 11.204], [9.375, 12.399, 6.099], [4.369, 2.756, 5.243], [5.397, 7.575, 11.974], [1.565, 10.848, 3.5], [7.766, 11.832, 1.476], [8.96, 9.959, 4.147], [2.653, 1.199, 2.518], [5.638, 5.586, 6.875], [6.613, 10.664, 6.442], [2.508, 8.517, 11.574], [10.721, 9.639, 6.677], [3.924, 12.207, 4.995], [7.481, 2.956, 6.749], [0.286, 6.682, 6.117], [11.034, 10.942, 1.828], [3.065, 1.27, 7.995], [0.152, 2.269, 8.654], [0.417, 8.501, 1.25], [6.519, 4.205, 3.74], [4.774, 2.205, 10.658], [12.014, 3.725, 11.424], [8.744, 4.331, 0.052], [9.388, 2.79, 4.703], [7.298, 4.427, 9.687], [12.364, 10.774, 11.337], [4.686, 10.966, 1.557], [10.891, 3.839, 2.251], [5.547, 1.709, 1.666], [7.823, 8.579, 1.507], [6.156, 9.751, 9.46], [6.937, 0.691, 4.278], [2.817, 4.365, 7.224], [10.3, 1.359, 0.78], [0.698, 11.823, 6.449], [10.653, 6.33, 0.462], [3.377, 11.164, 10.675], [6.785, 7.569, 4.664], [1.411, 1.088, 11.51], [8.456, 7.8, 10.771]]}}, "structure_relaxed_by_dft": {"cubic_cell_side_angstrom": 12.449, "positions_angstrom": {"Si": [[9.778, 1.914, 7.771], [5.364, 8.406, 7.118], [3.031, 8.871, 1.886], [5.189, 3.28, 8.147], [0.283, 3.917, 6.508], [2.074, 3.427, 10.167], [1.32, 11.9, 9.101], [6.387, 10.486, 3.605], [10.352, 8.252, 2.45], [8.238, 5.456, 5.699], [5.902, 6.63, 2.32], [1.65, 9.21, 5.829], [11.341, 11.299, 4.468], [3.801, 0.628, 0.077], [5.659, 0.827, 6.802], [0.7, 4.88, 1.159], [10.001, 5.309, 10.253], [10.343, 9.071, 12.357], [11.28, 0.938, 10.851], [11.632, 1.615, 6.265], [0.541, 2.418, 1.339], [10.976, 4.937, 4.917], [8.606, 10.539, 8.431], [1.909, 10.946, 0.7], [6.632, 10.035, 12.112], [9.537, 0.312, 3.283], [4.008, 3.743, 2.622], [5.126, 12.204, 8.993], [10.566, 9.504, 9.635], [6.116, 7.044, 9.337]], "W": [[6.036, 12.365, 11.471], [9.518, 2.557, 10.159], [3.618, 7.824, 9.085], [10.058, 7.36, 5.17], [3.123, 7.265, 6.637], [2.768, 3.358, 0.31], [2.02, 7.553, 3.898], [8.163, 2.473, 2.162], [1.763, 5.778, 11.543], [1.698, 1.821, 5.647], [7.586, 1.927, 11.927], [12.037, 8.971, 4.183], [4.02, 5.863, 4.33]], "Zr": [[0.841, 9.157, 8.556], [0.869, 5.653, 8.886], [10.638, 7.183, 8.245], [12.007, 7.448, 10.731], [12.152, 6.365, 3.118], [1.586, 4.114, 3.839], [5.724, 4.455, 0.428], [3.532, 10.37, 7.54], [3.11, 6.156, 1.521], [10.228, 4.499, 7.55], [4.155, 5.242, 10.15], [4.209, 9.082, 4.431], [7.623, 0.669, 8.929], [8.02, 7.805, 7.452], [8.825, 5.909, 2.909], [12.143, 1.245, 3.658], [10.942, 12.012, 8.657], [9.054, 11.382, 11.198], [9.421, 12.363, 6.082], [4.366, 2.781, 5.25], [5.387, 7.599, 12.009], [1.612, 10.8, 3.464], [7.754, 11.863, 1.474], [8.962, 10.005, 4.086], [2.645, 1.19, 2.564], [5.613, 5.61, 6.853], [6.64, 10.672, 6.415], [2.47, 8.486, 11.56], [10.65, 9.63, 6.682], [4.013, 12.149, 4.942], [7.482, 2.973, 6.759], [0.308, 6.726, 6.111], [11.088, 10.975, 1.766], [3.083, 1.286, 7.99], [0.164, 2.219, 8.658], [0.425, 8.446, 1.19], [6.56, 4.178, 3.773], [4.775, 2.278, 10.691], [11.997, 3.667, 11.449], [8.733, 4.367, 0.032], [9.467, 2.765, 4.775], [7.27, 4.528, 9.705], [12.357, 10.738, 11.305], [4.62, 10.998, 1.596], [10.883, 3.783, 2.296], [5.56, 1.687, 1.7], [7.831, 8.599, 1.515], [6.157, 9.776, 9.468], [7.032, 0.685, 4.322], [2.795, 4.346, 7.251], [10.235, 1.341, 0.777], [0.714, 11.783, 6.433], [10.667, 6.322, 0.432], [3.408, 11.067, 10.707], [6.798, 7.568, 4.678], [1.413, 1.038, 11.499], [8.442, 7.767, 10.722]]}}, "run_times": ["tight r²SCAN relaxation in our DFT code, 6 runs (100 atoms): 30 to 115 s each on 16 vCPUs (AMD EPYC, Intel Xeon).", "r²SCAN relaxations in our DFT code at a strain of each sign, 25 runs (100 atoms): 46 to 215 s each on 16 vCPUs (AMD EPYC, Intel Xeon)."]}